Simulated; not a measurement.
{"formula": "K3Sb", "space_group": "Fm-3m", "property": "electronic permittivity and Born charges", "method": {"name": "HSE06 perturbation theory, with the ions held, on the structure from r²SCAN+rVV10", "program": "dft", "known_error": "In our tests of HSE06 on 19 crystals without moments, the electronic permittivity was typically 2% from the measured one, and at worst 35% too low."}, "notes": ["The indices and the reflectance, at normal incidence, hold well below the gap and above the vibrations, and the polarisability is by Clausius and Mossotti's relation.", "Tensors have x along a and y in the plane of a and b, and a Born tensor is that of the atom at its site's listed position, with a row for each direction of the field. An element's sites are numbered in the structure's order.", "The structure's stability wasn't tested in HSE06.", "The values leave out spin–orbit coupling.", "The remaining notes are on the crystal's structure and ground state.", "The gap in r²SCAN+rVV10 is typically 20 to 30% too narrow, by our tests.", "With spin–orbit coupling a gap in r²SCAN+rVV10 is usually too narrow, so it needn't be nearer the real one than the gap without."], "caution": "Some of these results are doubtful; see the notes after them.", "structure": {"cell": {"a": 8.382}, "sites": [["K", "4a", 0, 0, 0], ["K", "8c", 0.25, 0.25, 0.25], ["Sb", "4b", 0.5, 0.5, 0.5]], "relaxed_in": "r²SCAN+rVV10", "starting_structure": "a measured one from the Crystallography Open Database"}, "values": {"electronic_permittivity": 5.95, "refractive_index": 2.44, "principal_refractive_indices": [2.439, 2.439, 2.439], "birefringence": 0.0, "reflectance_below_the_gap": 0.175, "electronic_polarisability_Å3_per_formula_unit": 21.9, "electronic_permittivity_tensor": [[5.95, 0, 0], [0, 5.95, 0], [0, 0, 5.95]], "born_charges_e": [{"site": "K1", "mean": 1.24}, {"site": "K2", "mean": 0.8}, {"site": "Sb", "mean": -2.84}]}, "ground_state": {"method": "r²SCAN+rVV10", "program": "dft", "energy_above_hull_meV_per_atom": 0, "magnetic_order": "none"}, "notes_on_the_results": {"notes": ["Where the gap without exact exchange is narrow or closed, as it is here, HSE06's electronic permittivity can be far off."]}, "run_times": {"this_property": ["HSE06 single point (4 atoms, 4×4×4 k-mesh): 7 s on 16 vCPUs (AMD EPYC).", "HSE06 DFPT permittivity and Born charges with their ground state (4 atoms, 4×4×4 k-mesh, 4×4×4 k-mesh for the field's response in a reduced basis, 8×8×8 k-mesh for the sum of the electric susceptibility, 2×2×2 k-mesh for the exact exchange in that response): 90 s on 16 vCPUs (AMD EPYC).", "Together these used 26 vCPU-minutes."]}}